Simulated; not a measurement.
{"reaction": "Cu(acac)2 + H2 → CuH(acac) + Hacac", "what": "Exchange of acac in bis(acetylacetonato)copper with H2, in the gas", "ligands": {"acac": "acetylacetonato"}, "about": "Each species is calculated as one uncharged molecule in vacuum, in its lowest form found, whatever its form in a real solid, liquid or vapour. Molecules are chosen to fill series, and some have never been made.", "series": ["Exchange of acac in M(acac)2 with H2, in the gas", "Exchange of X in CuX2 with H2, in the gas", "Exchange of acac in Cu(acac)2 with a co-reactant, in the gas"], "method": {"program": "The DFT code, in Gaussian basis sets, with all electrons and scalar relativity (X2C).", "structures": "Shapes, conformers and spins were searched with the learned potential OrbMol-v2. The lowest few of each spin were then relaxed in PBE0-D3(BJ), which also gave the harmonic vibrations. That used x2c-TZVPPall on C and H, and the energies' basis on other atoms.", "energies": "Single points on those structures, each with a search for lower electronic states, in x2c-TZVPPall (quadruple zeta from K on) with added diffuse functions, and with no counterpoise correction. Open shells are unrestricted, and so is a singlet where that lowers it. Each species has the spin that is lowest in ωB97M-V, which is the main method. ωB97M(2) is a double hybrid. Its second-order term can fail badly for a partly filled d shell, above all in the first row.", "thermal_terms": "An ideal gas at 1 bar, of rigid rotors with PBE0-D3(BJ)'s unscaled harmonic vibrations. The entropy of modes under about 100 cm⁻¹ is damped by Grimme's formula. Only one conformer counts, so entropies and free energies of floppy molecules are rough. All the methods share these terms, and the spin–orbit shift.", "charges_and_bond_orders": "Intrinsic charges and spin populations come from the DFT code's own form of intrinsic atomic orbitals, and bond orders are Wiberg–Mayer indices in similar orbitals.", "spin_orbit_coupling": "Only degenerate radicals' first-order lowering is counted, from their PBE0 orbitals, or for a free atom from the DFT code's built-in PBE atom."}, "check_against_measurements": "This reaction counts as unchecked, as the check had too few cases like it. On 30 measured exchange enthalpies (nearly all the mean, per ligand, of replacing all of a centre's halides, methyls or hydrides with HF or water), ωB97M-V is off by a mean of 5 kJ/mol (11%), and passes the marks that were set beforehand.", "check_of_the_search": "Of 139 random reactions that were searched again, with 2.5 times the effort and other random starts, 0 of 263 species and 2 of 32 saddles came out over 4 kJ/mol lower. The largest fall in a barrier was 41 kJ/mol (13%). The reaction enthalpies moved by a mean of 0.1 kJ/mol (0.04%). That leaves out 1 whose repeat hadn't ended.", "products_less_reactants": {"enthalpy_at_298_K_kJ_per_mol": {"ωB97M-V": 136.2, "PBE0-D3(BJ)": 129.8, "r²SCAN-D4": 143.1, "ωB97M(2)": 138.0}, "agreement": "The 4 values agree on its sign. They span 13 kJ/mol, or 10% of ωB97M-V's.", "its_parts_kJ_per_mol": {"ωB97M-V electronic energy": 126.6, "spin–orbit shift": 0.0, "PBE0-D3(BJ) zero-point energy": 17.2, "heating to 298 K": -7.6}, "PBE0-D3(BJ)_entropy_at_298_K_J_per_mol_K": 85, "ωB97M-V_Gibbs_energy_at_1_bar_kJ_per_mol": {"298 K": 111, "500 K": 92, "700 K": 74}, "D3(BJ)_dispersion's_part_of_PBE0's_value_kJ_per_mol": 8.8}, "barrier": {"path": "One step, in the reactant's spin, in which one molecule of the co-reactant binds to the centre, and passes a hydrogen to the leaving ligand's donor atom. No other mechanism was searched, and one may be faster. Oxidative addition followed by reductive elimination, a common path on a centre with d electrons to spare, wasn't searched.", "search": "It's the lowest found in 24 tries with the learned potential OrbMol-v2, refined in PBE0-D3(BJ). It was followed downhill to both sides in PBE0-D3(BJ) too.", "check_against_measurements": "This kind of step is unchecked, as the check had no such case. A check on 9 measured activation energies (of β-hydride elimination from alkyls of B, Al and Ga, and of the decay of SiH4, Si2H6 and GeH4) missed its marks, as only 5 gave a saddle in PBE0. With ωB97M-V added for such saddles, 9 of the same cases give one, and ωB97M-V is off by a mean of 10 kJ/mol (6.3%), and most on Si2H6, whose saddle lies under its products. Its changes between like molecules are 83% off, and too few are clear for a verdict.", "notes": ["In enthalpy the saddle lies below the separate products, so parting those takes more than this barrier."], "from_the_separate_reactants_to_the_saddle_without_tunnelling": {"enthalpy_at_298_K_kJ_per_mol": {"ωB97M-V": 132.7, "PBE0-D3(BJ)": 115.3, "r²SCAN-D4": 116.7, "ωB97M(2)": 132.5}, "agreement": "The 4 values agree on its sign. They span 17 kJ/mol, or 13% of ωB97M-V's.", "its_parts_kJ_per_mol": {"ωB97M-V electronic energy": 129.3, "spin–orbit shift": 0.0, "PBE0-D3(BJ) zero-point energy": 10.1, "heating to 298 K": -6.7}, "PBE0-D3(BJ)_entropy_at_298_K_J_per_mol_K": -98, "ωB97M-V_Gibbs_energy_at_1_bar_kJ_per_mol": {"298 K": 162, "500 K": 184, "700 K": 207}, "D3(BJ)_dispersion's_part_of_PBE0's_value_kJ_per_mol": -5.1}, "saddle_in_PBE0-D3(BJ)": {"imaginary_wavenumber_cm⁻¹": 648, "breaking": [{"bond": "H–H", "length_Å": 0.937, "order": 0.55}, {"bond": "Cu–O", "length_Å": 2.848, "order": 0.04}], "forming": [{"bond": "O–H", "length_Å": 1.33, "order": 0.3}, {"bond": "Cu–H", "length_Å": 1.652, "order": 0.22}], "moving_hydrogen's_intrinsic_charge_e": 0.18, "centre's_intrinsic_charge_e": 1.24, "atoms_Å": "Cu 0.000 0.000 0.000; C 3.643 0.327 2.019; C 2.534 -0.299 1.230; O 1.562 0.473 0.968; C 2.630 -1.637 0.848; C 1.654 -2.308 0.106; C 1.859 -3.750 -0.248; O 0.576 -1.797 -0.313; H 4.454 -0.370 2.220; H 4.029 1.188 1.470; H 3.241 0.702 2.962; H 3.512 -2.186 1.141; H 2.802 -4.141 0.128; H 1.824 -3.858 -1.333; H 1.033 -4.336 0.160; C -4.357 -0.394 2.132; C -3.285 -0.103 1.121; O -2.306 0.558 1.576; C -3.478 -0.567 -0.186; C -2.600 -0.570 -1.279; C -3.133 -1.047 -2.601; O -1.385 -0.238 -1.302; H -3.923 -0.987 2.940; H -4.698 0.544 2.573; H -5.204 -0.930 1.709; H -4.447 -1.007 -0.377; H -4.195 -1.279 -2.572; H -2.573 -1.933 -2.909; H -2.950 -0.276 -3.352; H -0.617 1.482 0.389; H -1.329 1.056 0.824"}}, "rates": {"method": "Transition-state theory for this one path, with no tunnelling or recrossing, for a free precursor molecule in 100 Pa of the co-reactant. It's capped where the step or its reverse would outrun the collisions of hard spheres 5 Å across. Oxidative addition followed by reductive elimination, a common path on a centre with d electrons to spare, wasn't searched. It's the forward rate alone, in the high-pressure limit, so a small molecule at a reactor's pressure can be far slower, and a surface far faster. The rates aren't checked against measurements, and an error of 10 kJ/mol changes one 8-fold at 300 °C. The methods share their entropies, whose error can be tenfold too, and isn't in the spread.", "200 °C": {"log10_of_the_rate_per_s": {"ωB97M-V": -10.0, "PBE0-D3(BJ)": -8.0, "r²SCAN-D4": -8.2, "ωB97M(2)": -9.9}, "spread_across_methods_in_powers_of_ten": 1.9, "in_ωB97M-V": {"set_by": "the saddle", "ΔH_kJ_per_mol": 130, "log10_of_the_prefactor_of_exp(−ΔH/RT)_per_s": 4.4}}, "300 °C": {"log10_of_the_rate_per_s": {"ωB97M-V": -7.4, "PBE0-D3(BJ)": -5.8, "r²SCAN-D4": -6.0, "ωB97M(2)": -7.4}, "spread_across_methods_in_powers_of_ten": 1.6, "in_ωB97M-V": {"set_by": "the saddle", "ΔH_kJ_per_mol": 129, "log10_of_the_prefactor_of_exp(−ΔH/RT)_per_s": 4.3}}, "400 °C": {"log10_of_the_rate_per_s": {"ωB97M-V": -5.6, "PBE0-D3(BJ)": -4.3, "r²SCAN-D4": -4.4, "ωB97M(2)": -5.6}, "spread_across_methods_in_powers_of_ten": 1.4, "in_ωB97M-V": {"set_by": "the saddle", "ΔH_kJ_per_mol": 128, "log10_of_the_prefactor_of_exp(−ΔH/RT)_per_s": 4.3}}}, "species": [{"species": "Cu(acac)2", "name": "bis(acetylacetonato)copper", "formula": "C10H14CuO4", "spin": "doublet", "⟨S²⟩_in_ωB97M-V": 0.753, "starts_relaxed": {"by the learned potential": 32, "by DFT, until clearly higher": 1}, "in_PBE0-D3(BJ)": {"bonds_to_the_centre": [{"ligand": "acac", "count": 2, "binds": "by 2 of its 2 possible donor atoms", "distances_Å": {"Cu–O": [1.911, 1.911]}, "sum_of_those_bonds'_orders": 0.58, "ligand's_intrinsic_charge_e": -0.64}], "angles_degrees": {"O–Cu–O": [87, 93, 180]}, "centre's_charge_e": {"intrinsic": 1.28, "Bader": 1.25}, "centre's_intrinsic_spin_population": 0.68, "dipole_moment_D": 0.0, "highest_filled_level_eV": -6.42, "orbital_gap_eV": 4.83, "zero_point_energy_kJ_per_mol": 594.1, "entropy_at_298_K_J_per_mol_K": 558, "strongest_harmonic_infrared_bands_[cm⁻¹,km/mol]": [[1455, 262], [1473, 142], [1518, 308], [1578, 859], [1648, 1195]], "atoms_Å": "Cu 0.000 0.000 0.000; C 3.233 0.780 2.558; C 2.479 0.221 1.388; O 1.254 0.532 1.340; C 3.148 -0.576 0.457; C 2.528 -1.138 -0.661; C 3.332 -1.982 -1.604; O 1.309 -1.000 -0.968; H 4.280 0.485 2.558; H 3.161 1.869 2.541; H 2.758 0.442 3.481; H 4.199 -0.769 0.610; H 4.372 -2.072 -1.300; H 3.280 -1.546 -2.604; H 2.882 -2.975 -1.665; C -3.337 1.973 1.606; C -2.531 1.133 0.661; O -1.312 0.995 0.969; C -3.148 0.574 -0.460; C -2.477 -0.220 -1.392; C -3.228 -0.776 -2.565; O -1.252 -0.528 -1.343; H -3.288 1.533 2.603; H -2.887 2.965 1.672; H -4.377 2.064 1.298; H -4.200 0.765 -0.614; H -4.276 -0.484 -2.565; H -3.152 -1.865 -2.552; H -2.753 -0.434 -3.486"}}, {"species": "H2", "name": "hydrogen", "formula": "H2", "smiles": "[H][H]", "spin": "singlet"}, {"species": "CuH(acac)", "name": "(acetylacetonato)hydridocopper", "formula": "C5H8CuO2", "spin": "doublet", "⟨S²⟩_in_ωB97M-V": 0.753, "starts_relaxed": {"by the learned potential": 24, "by DFT, until clearly higher": 1}, "in_PBE0-D3(BJ)": {"bonds_to_the_centre": [{"ligand": "H", "count": 1, "distances_Å": {"Cu–H": 1.491}, "bond_order": 0.71, "relaxed_force_constant_N_per_m": 219, "ligand's_intrinsic_charge_e": -0.4}, {"ligand": "acac", "count": 1, "binds": "by 2 of its 2 possible donor atoms", "distances_Å": {"Cu–O": [1.873, 1.907]}, "sum_of_those_bonds'_orders": 0.56, "ligand's_intrinsic_charge_e": -0.63}], "angles_degrees": {"H–Cu–O": [102, 162], "O–Cu–O": [96]}, "centre's_charge_e": {"intrinsic": 1.04, "Bader": 0.92}, "centre's_intrinsic_spin_population": 0.69, "dipole_moment_D": 3.84, "highest_filled_level_eV": -7.06, "orbital_gap_eV": 4.06, "zero_point_energy_kJ_per_mol": 314.8, "entropy_at_298_K_J_per_mol_K": 406, "strongest_harmonic_infrared_bands_[cm⁻¹,km/mol]": [[1442, 246], [1497, 88], [1574, 430], [1643, 444], [1949, 274]], "atoms_Å": "Cu 0.000 0.000 0.000; H 1.146 0.149 -0.943; C 0.353 -3.276 2.553; C -0.215 -2.048 1.906; O 0.497 -1.558 0.981; C -1.444 -1.549 2.353; C -2.077 -0.420 1.836; C -3.393 0.018 2.398; O -1.618 0.299 0.895; H 1.336 -3.038 2.964; H -0.287 -3.665 3.342; H 0.502 -4.042 1.791; H -1.937 -2.078 3.156; H -3.739 -0.631 3.199; H -3.301 1.040 2.771; H -4.135 0.036 1.597"}}, {"species": "Hacac", "name": "acetylacetone (enol)", "formula": "C5H8O2", "smiles": "CC(=O)/C=C(/C)O", "spin": "singlet"}], "run_times": ["search over shapes, conformers and spins, with the learned potential OrbMol-v2, 4 runs (2 to 29 atoms): 10 to 221 s each on 4 vCPUs (AMD EPYC).", "PBE0-D3(BJ) relaxations and vibrations, in the DFT code (29 atoms): 451 s on 16 vCPUs (AMD EPYC).", "single points in four functionals, with PBE0's charges and bond orders, in the DFT code, 2 runs (29 to 31 atoms): 137 to 208 s each on 16 vCPUs (AMD EPYC).", "PBE0-D3(BJ) relaxations and vibrations, in the DFT code, 2 runs (2 to 15 atoms): 3 to 47 s each on 4 vCPUs (AMD EPYC).", "single points in four functionals, with PBE0's charges and bond orders, in the DFT code, 2 runs (2 to 15 atoms): 10 to 66 s each on 4 vCPUs (AMD EPYC).", "PBE0-D3(BJ) relaxations and vibrations, in the DFT code (16 atoms): 315 s on 8 vCPUs (AMD EPYC).", "single points in four functionals, with PBE0's charges and bond orders, in the DFT code (16 atoms): 128 s on 8 vCPUs (AMD EPYC).", "search for the saddle point, with the learned potential OrbMol-v2 (31 atoms): 573 s on 4 vCPUs (AMD EPYC).", "PBE0-D3(BJ) saddle search and vibrations, in the DFT code (31 atoms): 1,366 s on 16 vCPUs (AMD EPYC)."]}